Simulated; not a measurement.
{"formula": "Hf2C", "space_group": "Fd-3m", "property": "Bader charges", "method": {"name": "r²SCAN, with Bader's analysis of the density", "program": "our DFT code", "known_error": "In our tests on over 100 crystals, our DFT code's and VASP's mean charges of an element differed by 0.01 e in the median, and by about 0.3 e at most, in perchlorates, where our DFT code's match a calculation with all the electrons."}, "notes": ["A Bader charge is not an oxidation state: in a salt it's usually smaller, and in an alloy it also counts how the atoms share the space.", "Our own script averages the atoms' charges, and gives any maximum of the density on a bond between two like atoms of a non-metal or metalloid to those atoms.", "Electrons between the atoms, as in an electride, count as an atom's unless the density has a maximum there.", "The values leave out spin–orbit coupling."], "structure": {"origin_choice": 2, "cell": {"a": 9.244}, "sites": [["Hf", "32e", 0.2445, 0.2445, 0.2445], ["C", "16c", 0, 0, 0]], "relaxed_in": "r²SCAN", "starting_structure": "a calculated one from the Alexandria database"}, "values": {"mean_charges_e": {"Hf": 1.18, "C": -2.37}, "mean_basin_volumes_Å3": {"Hf": 17.5, "C": 14.3}}, "ground_state": {"method": "r²SCAN", "program": "our DFT code", "energy_above_hull_meV_per_atom": 8, "magnetic_order": "none"}, "run_times": {"this_property": ["Our DFT code, r²SCAN single point with Bader charges (12 atoms, 432 k-points): 40 s on 4 vCPUs (AMD EPYC)."]}}